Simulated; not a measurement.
{"formula": "Ba8Ag2AuN", "space_group": "P2/m", "property": "relaxed structure and formation energy", "method": {"name": "r²SCAN", "program": "dft", "known_error": "On alloys and other crystals with few anions or none in our tests, it missed measured formation enthalpies by 0.05 eV per atom and volumes by 1.5% on average. Its competing phases and elements may have used any of our builds. Put on one zero, their energies agreed within 0.13 meV per atom in nine of ten, but about one magnetic run in fifty ended in another state."}, "notes": ["DFT took every step of the relaxation. No distortion of lower symmetry was looked for, except any that an order of spins or orbitals brings, so the crystal may be unstable against one.", "The values with spin–orbit coupling rest on a further run, with no atom moved and the spins started along c. All the others leave it out.", "The hull is built from a list of measured and predicted phases of these elements, in the same method. Most of those were relaxed by a learned potential and then loosely by DFT, which in a few left the potential's cell as it was.", "In our tests the cohesive energies of 22 transition metals missed by 0.4 eV per atom on average, and a compound carries its elements' errors in proportion.", "The states at the Fermi level are averaged over about 0.1 eV.", "A label such as Ba1 counts that element's sites, in the structure's order.", "The formation energy is relative to bcc Ba, fcc Ag, fcc Au and N₂ molecules.", "Our list of phases has no other structure of this formula, so none was compared.", "r²SCAN can give a metal moments that are too large, or that the real one lacks, and can choose the wrong order."], "caution": "Some of these results are doubtful; see the notes after them.", "structure": {"cell": {"a": 7.566, "b": 9.215, "c": 7.758, "beta": 91.17}, "sites": [["Ba", "2m", 0.2221, 0, 0.8239], ["Ba", "2n", 0.2668, 0.5, 0.7679], ["Ba", "4o", 0.2948, 0.2804, 0.3333], ["Ag", "2i", 0, 0.2839, 0], ["Au", "1g", 0.5, 0, 0.5], ["N", "1h", 0.5, 0.5, 0.5]], "relaxed_in": "r²SCAN", "before_relaxation": {"source": "a calculated one from the Alexandria database", "space_group": "P2/m", "cell": {"a": 7.582, "b": 9.346, "c": 7.808, "beta": 90.97}, "sites": [["Ba", "2m", 0.227, 0, 0.8268], ["Ba", "2n", 0.2703, 0.5, 0.778], ["Ba", "4o", 0.2909, 0.28, 0.3373], ["Ag", "2i", 0, 0.2785, 0], ["Au", "1g", 0.5, 0, 0.5], ["N", "1h", 0.5, 0.5, 0.5]]}}, "values": {"formation_energy_eV_per_atom": -0.319, "energy_above_hull_meV_per_atom": 66, "cohesive_energy_eV_per_atom": 2.84, "band_gap_eV": 0.0, "states_at_fermi_level_per_eV_per_atom": 0.75, "unenhanced_sommerfeld_coefficient_mJ_per_K2_per_mol_of_atoms": 1.78, "density_g_per_cm3": 4.68, "volume_Å3_per_atom": 45.07, "magnetic_order": "ferromagnetic", "kind_of_order_is_decided_in_this_method": false, "net_moment_μB_per_formula_unit": 0.58, "formation_energy_with_spin_orbit_eV_per_atom": -0.319, "band_gap_with_spin_orbit_eV": 0.0, "states_at_fermi_level_with_spin_orbit_per_eV_per_atom": 0.76, "dimensions_of_bonding": 3, "is_polar": false, "nearest_neighbours_Å": {"Ba–N": 2.75, "Ba–Au": 3.27, "Ba–Ag": 3.38}, "neighbours": {"Ba1": "1 Au at 3.31 Å and 2 Ag at 3.41 Å", "Ba2": "1 N at 2.75 Å and 2 Ag at 3.38 Å", "Ba3": "1 N at 2.85 Å, 1 Au at 3.27 Å and 1 Ag at 3.38 Å", "Ag": "6 Ba (4 at 3.38 and 2 at 3.41 Å) [octahedron, angles 80 to 108°]", "Au": "6 Ba (4 at 3.27 and 2 at 3.31 Å) [octahedron, angles 75 to 105°]", "N": "6 Ba (2 at 2.75 and 4 at 2.85 Å) [NBa₆ octahedron]"}, "shortest_distances_of_other_pairs_Å": {"Ba–Ba": 3.94, "Ag–Ag": 3.98}, "lowest_mixture_of_other_formulas": [{"formula": "BaAg", "space_group": "Pnma", "share_of_atoms": 0.333, "formation_energy_eV_per_atom": -0.267, "structure_is_from": "the Materials Project"}, {"formula": "Ba3Au", "space_group": "P6_322", "share_of_atoms": 0.333, "formation_energy_eV_per_atom": -0.436, "structure_is_from": "our own calculations"}, {"formula": "Ba3N", "space_group": "P6_3/mcm", "share_of_atoms": 0.333, "formation_energy_eV_per_atom": -0.453, "structure_is_from": "the Materials Project"}], "energy_above_that_mixture_meV_per_atom": 66}, "notes_on_the_results": {"notes": ["Started from a learned potential's guess instead, DFT relaxes the crystal into another form, which isn't clearly lower.", "The magnetic order is undecided, since no order with opposed spins was tried."]}, "run_times": {"relaxation_and_ground_state": ["The learned potential PET-MAD, first guess at the structure, which DFT may not use (12 atoms): 16 s on 4 vCPUs (AMD EPYC).", "r²SCAN single point, 4 runs (12 atoms): from 16 s (72 k-points, light settings) to 78 s (3×3×3 k-mesh, spin-polarised) on 4 vCPUs (AMD EPYC), summing to 3.1 min.", "r²SCAN single point, 11 runs (12 atoms, 72 k-points, spin-polarised, light settings): 22 s to 2.6 min each on 16 vCPUs, summing to 10 min.", "r²SCAN relaxation, 8 runs (12 atoms): from 22 s (90 k-points, 6 steps) to 2.2 min (160 k-points, spin-polarised, 4 steps) on 16 vCPUs, summing to 8.5 min.", "r²SCAN single point with band energies (12 atoms, 160 k-points, bands at 138 k-points, spin-polarised): 1.8 min on 16 vCPUs (AMD EPYC).", "r²SCAN single point with density of states (12 atoms, 32 k-points, 256-point k-mesh for the density of states, spin-polarised): 42 s on 16 vCPUs (AMD EPYC).", "r²SCAN+SOC single point with density of states (12 atoms, 32 k-points, 256-point k-mesh for the density of states): 2.9 min on 16 vCPUs (AMD EPYC).", "Together these used 6.7 vCPU-hours."]}}